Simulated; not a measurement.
{"film": "amorphous In–Ga oxide (In:Ga = 1:5)", "defect": "an oxygen vacancy", "method": "Plane-wave PAW DFT in VASP 6.6.1, with the potentials In_d, Ga_d_GW, Zn, O and H, at 450 eV, in a periodic amorphous cell of about 72 metal atoms, made self-consistent at the one k-point (¼, ¼, ¼). Each run begins with a rough one in PBEsol, which in a charged cell gives a BRMIX warning, as it starts from neutral atoms. Every run is a single point at a structure that r²SCAN relaxed in our DFT code, in a cell that a learned potential had quenched. A defect's structure is a minimum from a search about one site. It needn't be the lowest there, nor its charge the stable one. The cell has one defect for about 100 O, and a uniform background cancels any charge. Its O are matched to the perfect film's by the least movement, which also names any vacant site, and a distance from the defect is from the nearest of that site and its H. The O K edge is the absorption of X-rays by one O's 1s electron, in the dipole approximation, as the mean of three polarisations. The cell is made self-consistent, without spin, with a whole 1s electron or half of one taken from that O and from the cell, in the meta-GGA r²SCAN or LAK. With that density held, the empty levels are found at four special k-points. A line's energy is its level, plus the cost in total energy of the whole hole in the same functional, plus one constant for each method, which puts crystalline ZnO's highest peak at 537.6 eV, the median of seven published spectra, which span 1.1 eV. Lines are Gaussians, 1 eV wide at half height, and there are no vibrations or excitations of a second electron. Everything is for 528 to 548 eV. The edge is where the cross-section first reaches 0.25 Mb, the mean energy is weighted by it, and a peak is a maximum that stands out by 3% of the highest. An initial-state shift is the depth of r²SCAN's 1s level with no hole, less the mean in the perfect cell. For that, the levels of the half of the atoms that lie furthest from the defect are aligned with the perfect cell's. The O is the hydroxyl's, or at a vacancy the one within 4 Å whose level the vacancy changes most, up or down. It's compared with the O at the same site of the perfect film. A film's spectrum would be the mean over all its O. In, Ga and Zn count as bonded to O within 2.65, 2.35 and 2.5 Å, and to H within 2.45, 2.2 and 2.25, and H to O within 1.3.", "film's_making": "The film is modelled by 8 cubic, periodic and stoichiometric cells of 180 atoms, with no surface and no hydrogen of their own. A learned potential cooled each from a melt, at 10 K/ps from 1,900 to 700 K, at no pressure. r²SCAN relaxed the cells to zero pressure, though a cube keeps a shear stress of about 1 GPa, and aged them: it put a vacancy (neutral, and +2) or a proton at each O, or a hydride beside each metal atom, relaxed, undid that and relaxed again, and kept any form that was over 0.04 eV lower with no O–O or metal–metal bond. A wider search can still find lower ones. A sputtered or ALD film isn't made so, and its structure may differ.", "known_errors": "At three sites in r²SCAN with a whole hole, a 3×3×3 mesh in place of the four k-points changed the cross-section by 1% on average, and moved the edge and peaks by at most 0.1 eV, though a faint peak can come or go. No larger cell was tried, and no second code has repeated a spectrum.", "lab_check": "Six measured peaks of crystalline β-Ga₂O₃, In₂O₃ and Mg(OH)₂ were compared with our nearest ones. On the scale that we had fixed beforehand, from the highest peaks of ZnO and MgO, r²SCAN's with a whole hole were 1.0 eV off on average, or 30% of the peaks' spacing, which misses our bar of 15%. That matched different peaks of MgO, so after seeing the spectra we set the scale here on ZnO alone. On it the miss is 0.5 eV (15%) with a whole hole in either functional, which is no fresh test. Half a hole does as well on the oxides, but gives no separate first peak in the hydroxide. The heights weren't checked, and we found no measured spectrum of a film like these or of a defect.", "series": "O K edges: oxygen vacancies in amorphous In–Ga oxide (In:Ga = 1:5)", "cell": {"name": "cell 3, site 161", "atoms_with_no_defect": "In12 Ga60 O108", "side_Å": 13.06, "film's_density_g/cm³": 5.5}, "charge": "0", "metals_about_the_vacant_site_in_the_perfect_film": "Ga3", "atoms_within_4_Å_of_the_defect_or_described_below,_by_their_numbers_in_this_cell,_xyz_in_Å": "the vacant site: 0.00 0.00 0.00; Ga 46: 0.93 -1.05 0.21; Ga 18: -0.47 0.88 1.23; O 132: 0.03 -2.26 -0.93; Ga 70: -1.17 -1.41 -2.07; O 106: -0.46 2.66 0.64; O 80: 0.86 1.14 2.52; O 81: 0.34 2.03 -2.10; O 157: -2.12 0.18 -2.06; O 168: 2.50 -1.33 -0.95; O 129: 1.23 -2.02 1.87; Ga 56: 0.89 2.99 -0.56; O 112: -1.72 -2.09 1.70; O 78: -1.70 0.52 2.66; O 109: 0.46 -0.78 -3.10; Ga 64: -1.55 1.90 -2.29; O 91: -2.71 -2.12 -1.14; O 148: 3.24 -0.18 1.63; O 122: -3.59 0.14 0.71; In 11: 2.72 1.84 1.72; Ga 21: 1.97 -1.75 -2.71; O 83: 2.68 2.78 -0.24; Ga 31: -0.30 -2.71 2.76; Ga 60: -3.01 -0.88 2.29", "about_this_form": ["The perfect film here is a lower form of the cell, to which the search for this defect led."], "O": "atom 132", "is": "the most changed O within 4 Å", "neighbours_(and_how_many_O_each_metal_has)": "Ga at 1.86 Å (5 O), Ga at 1.89 Å (3 O), In at 2.11 Å (5 O)", "from_the_defect_Å": 2.44, "in_the_perfect_film": "Ga at 1.89 Å (5 O), Ga at 1.93 Å (5 O), In at 2.05 Å (5 O)", "moved_from_there_Å": 0.35, "initial-state_shift_in_r²SCAN_eV": 0.01, "of_which_the_change_from_the_perfect_film_eV": 0.51, "absorption_in_the_perfect_film": {"cross-section_in_Mb_at_every_0.5_eV_from_528_eV": {"r²SCAN, whole hole": "0.00 0.00 0.00 0.00 0.00 0.00 0.01 0.05 0.16 0.32 0.51 0.81 1.08 1.10 0.80 0.54 0.45 0.42 0.45 0.54 0.65 0.83 0.95 0.94 0.92 0.94 0.78 0.62 0.64 0.65 0.57 0.47 0.37 0.32 0.31 0.33 0.35 0.34 0.34 0.36 0.36", "r²SCAN, half a hole": "0.00 0.00 0.00 0.00 0.00 0.01 0.04 0.09 0.18 0.30 0.48 0.72 0.96 1.04 0.89 0.70 0.52 0.45 0.50 0.56 0.63 0.77 0.93 1.04 1.15 1.16 0.95 0.82 0.86 0.86 0.81 0.65 0.49 0.42 0.42 0.44 0.42 0.40 0.41 0.42 0.42", "LAK, whole hole": "0.00 0.00 0.00 0.00 0.00 0.00 0.02 0.07 0.18 0.34 0.52 0.79 1.04 1.04 0.76 0.51 0.44 0.42 0.46 0.52 0.60 0.78 0.90 0.90 0.88 0.89 0.76 0.60 0.61 0.63 0.56 0.47 0.38 0.32 0.31 0.34 0.35 0.33 0.33 0.36 0.36"}, "peaks_in_eV_(and_Mb)": {"r²SCAN, whole hole": "534.2 (1.14), 539.1 (0.96), 542.3 (0.66)", "r²SCAN, half a hole": "534.4 (1.04), 540.3 (1.19), 542.2 (0.86)", "LAK, whole hole": "534.2 (1.08), 539.2 (0.91), 542.4 (0.63)"}, "edge_eV": {"r²SCAN, whole hole": 532.29, "r²SCAN, half a hole": 532.29, "LAK, whole hole": 532.24}, "mean_energy_eV": {"r²SCAN, whole hole": 539.14, "r²SCAN, half a hole": 539.55, "LAK, whole hole": 539.15}}, "absorption_with_the_defect": {"cross-section_in_Mb_at_every_0.5_eV_from_528_eV": {"r²SCAN, whole hole": "0.00 0.00 0.00 0.00 0.00 0.00 0.02 0.07 0.14 0.27 0.48 0.84 1.13 1.09 0.96 0.82 0.76 0.78 0.73 0.66 0.66 0.61 0.55 0.55 0.59 0.67 0.69 0.55 0.42 0.39 0.38 0.37 0.36 0.36 0.39 0.42 0.43 0.41 0.41 0.46 0.44", "r²SCAN, half a hole": "0.00 0.00 0.00 0.00 0.00 0.01 0.04 0.09 0.17 0.28 0.44 0.67 0.89 1.03 1.03 0.95 0.92 0.95 0.89 0.85 0.81 0.72 0.69 0.69 0.76 0.85 0.79 0.63 0.55 0.50 0.46 0.45 0.43 0.45 0.49 0.50 0.47 0.45 0.50 0.51 0.49", "LAK, whole hole": "0.00 0.00 0.00 0.00 0.00 0.00 0.02 0.08 0.15 0.27 0.47 0.83 1.11 1.06 0.93 0.78 0.73 0.76 0.71 0.63 0.61 0.57 0.51 0.53 0.57 0.64 0.66 0.53 0.42 0.39 0.39 0.37 0.37 0.35 0.37 0.40 0.41 0.39 0.40 0.44 0.42"}, "peaks_in_eV_(and_Mb)": {"r²SCAN, whole hole": "534.1 (1.14), 540.8 (0.70)", "r²SCAN, half a hole": "534.7 (1.05), 536.5 (0.95), 540.6 (0.86), 545.4 (0.50)", "LAK, whole hole": "534.1 (1.12), 540.8 (0.67)"}, "edge_eV": {"r²SCAN, whole hole": 532.45, "r²SCAN, half a hole": 532.36, "LAK, whole hole": 532.45}, "mean_energy_eV": {"r²SCAN, whole hole": 538.95, "r²SCAN, half a hole": 539.21, "LAK, whole hole": 538.93}}, "change_from_the_perfect_film_eV": {"edge": {"r²SCAN, whole hole": 0.16, "r²SCAN, half a hole": 0.06, "LAK, whole hole": 0.21}, "mean energy": {"r²SCAN, whole hole": -0.19, "r²SCAN, half a hole": -0.33, "LAK, whole hole": -0.22}}, "run_times": ["r²SCAN ground state, with core levels and field gradients, in VASP, 2 runs (179 to 180 atoms): 781 to 785 s each on 16 vCPUs (AMD EPYC).", "r²SCAN single point with a core hole, and its absorption at that density, in VASP, 2 runs (179 to 180 atoms): 1,635 to 2,483 s each on 16 vCPUs (AMD EPYC, Intel Xeon).", "r²SCAN single point with half a core hole, and its absorption at that density, in VASP, 2 runs (179 to 180 atoms): 2,331 to 2,715 s each on 16 vCPUs (AMD EPYC).", "LAK single point with a core hole, and its absorption at that density, in VASP, 2 runs (179 to 180 atoms): 2,849 to 3,060 s each on 16 vCPUs (AMD EPYC).", "LAK ground state, with core levels and field gradients, in VASP, 2 runs (179 to 180 atoms): 559 to 696 s each on 16 vCPUs (Intel Xeon)."]}